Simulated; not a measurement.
{"formula": "Er5Bi3", "space_group": "Pnma", "property": "orbital make-up of the electronic states", "method": {"name": "r²SCAN+rVV10, with Löwdin's projections of the states", "program": "our DFT code", "known_error": "In our tests on 61 crystals, our DFT code and VASP agreed within 0.05 eV on a centre and 1 point on a share nine times in ten, but another choice of orbitals often changes a share by 10 to 60% of itself, and typically moves a centre by 0.1 eV, or by 0.3 for an early metal's d and 0.7 for a metal's p."}, "notes": ["Our DFT code projects the states on free atoms' orbitals, made orthogonal by Löwdin's method, and our own script averages over energy, so counts and shares are approximate.", "A shell's centre is the mean energy of the middle 80% of its filled states, over all its element's atoms, and its marks are the means around their 10% and 90% points. Its count includes its share of the bonds, so a formally empty shell has one too.", "Energies are from the Fermi level, and states are counted down to −17 eV. A shell may have gaps between its marks, so its centre is a mean and needn't be a level. Weight in a distant band can pull a mark far out, and the centre too.", "Densities of states are of both spins, and are converged to about 5%, except beside narrow peaks and in dips. Those at the Fermi level are averaged over about 0.1 eV, so beside a steep edge they take in its tail.", "The rest of the states lies in shells that aren't named, such as most elements' outer s, or in no orbital, as between the atoms. Most metals' empty p shells aren't projected on, so their neighbours' counts and shares take in part of that weight.", "The d shell of Er is wide enough to take in part of the neighbours' states, so its weight in the filled states and at the Fermi level can be too high.", "These states are calculated without spin–orbit coupling, which would split Bi 6p.", "The remaining notes are on the crystal's structure and ground state.", "Er is calculated as trivalent, with its 4f electrons held in the core, so their moment and levels are left out. Its PAW file is pslibrary's, regenerated with an added f projector that was set by agreement with VASP.", "The ground state's values with spin–orbit coupling are our DFT code's without it, plus the changes that VASP finds in r²SCAN, since our DFT code can't add it with our PAW files that hold 4f electrons in the core."], "structure": {"cell": {"a": 11.819, "b": 9.306, "c": 8.136}, "sites": [["Er", "4c", 0.0048, 0.25, 0.02], ["Er", "4c", 0.2269, 0.25, 0.3287], ["Er", "4c", 0.2908, 0.25, 0.8391], ["Er", "8d", 0.0648, 0.0633, 0.6889], ["Bi", "4c", 0.4716, 0.25, 0.1016], ["Bi", "8d", 0.1751, 0.5074, 0.0625]], "relaxed_in": "r²SCAN+rVV10", "starting_structure": "a calculated one from the Materials Project"}, "values": {"filled_shells": {"Er 5d": {"electrons_per_atom": 2.2, "centre_eV": -1.96, "lower_mark_eV": null, "upper_mark_eV": -0.2}, "Bi 6s": {"electrons_per_atom": 1.6, "centre_eV": -11.58, "lower_mark_eV": -12.0, "upper_mark_eV": -10.5}, "Bi 6p": {"electrons_per_atom": 3.7, "centre_eV": -3.2, "lower_mark_eV": -4.8, "upper_mark_eV": -2.0}}, "states_at_the_fermi_level_per_eV_per_atom": 0.66, "mean_states_per_eV_per_atom_in_ranges_from_the_fermi_level": {"−1.5 to 0 eV": 0.5, "−0.3 to 0 eV": 0.76, "0 to 0.3 eV": 0.66, "0 to 1.5 eV": 0.7}, "shares_at_the_fermi_level_percent": {"Er 5d": 87, "Bi 6p": 5, "the rest": 8}, "states_at_the_fermi_level_per_eV_per_atom_of_its_element": {"Er 5d": 0.92, "Bi 6s": 0.007, "Bi 6p": 0.086}}, "ground_state": {"method": "r²SCAN+rVV10", "program": "our DFT code", "energy_above_hull_meV_per_atom": 0, "magnetic_order_without_4f_moments": "none"}, "notes_on_the_results": {"notes": ["Part of Er 5d lies far down, among the s bands, which pull its lower mark down to −6.8 eV, so that isn't given as a value.", "Within 1.5 eV of the Fermi level the density of states, per eV and atom and averaged over about 0.1 eV, is highest (0.97) at −0.30 eV. Within 1.5 eV of the Fermi level it is lowest (0.022) at −1.45 eV."]}, "run_times": {"this_property": ["Our DFT code, r²SCAN+rVV10 single point with density of states (32 atoms, 60 k-points, 336-point k-mesh for the density of states): 6.5 min on 16 vCPUs (Intel Xeon)."]}}